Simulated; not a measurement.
{"formula": "RbLaW2O8", "space_group": "C2/m", "property": "dielectric response", "method": {"name": "r²SCAN perturbation theory, at 0 K", "program": "dft", "known_error": "In our tests against measurements, in r²SCAN, electronic permittivities under 5, in transition metals' compounds, were typically 10% off (4 crystals), and static ones under 20 were 4% off (85, mostly measured at room temperature)."}, "notes": ["The indices and the reflectance, at normal incidence, hold well below the gap and above the vibrations, and the polarisability is by Clausius and Mossotti's relation. A single permittivity is a mean over directions, and the single index and the reflectance follow from the mean electronic permittivity. The principal indices are listed lowest first, and the birefringence is their spread.", "Tensors have x along a and y in the plane of a and b, and a Born tensor is that of the atom at its site's listed position, with a row for each direction of the field. An element's sites are numbered in the structure's order.", "The listed frequencies are harmonic, at Γ and transverse, with each degenerate set given once. Stability away from Γ wasn't calculated.", "The values leave out spin–orbit coupling.", "The remaining notes are on the crystal's structure and ground state.", "In a wide-gap oxide of Ti, V, Nb, Ta, Mo or W, the gap in r²SCAN is typically 0 to 15% below the measured edge of absorption, by our tests."], "structure": {"cell": {"a": 10.39, "b": 10.941, "c": 7.682, "beta": 126.03}, "sites": [["Rb", "4i", 0.1853, 0, 0.5322], ["La", "4g", 0, 0.1973, 0], ["W", "4h", 0, 0.3369, 0.5], ["W", "4i", 0.3024, 0, 0.0672], ["O", "4i", 0.0836, 0, 0.9084], ["O", "4i", 0.4859, 0, 0.6547], ["O", "8j", 0.0438, 0.2389, 0.3571], ["O", "8j", 0.1667, 0.3745, 0.0519], ["O", "8j", 0.2154, 0.3743, 0.7307]], "relaxed_in": "r²SCAN", "starting_structure": "a measured one from the Crystallography Open Database"}, "values": {"static_permittivity": 13.5, "electronic_permittivity": 3.86, "ionic_permittivity": 9.59, "refractive_index": 1.96, "principal_refractive_indices": [1.935, 1.957, 2.002], "birefringence": 0.067, "reflectance_below_the_gap": 0.106, "electronic_polarisability_Å3_per_formula_unit": 20.6, "static_permittivity_tensor": [[13.3, 0, 1.0], [0, 13.8, 0], [1.0, 0, 13.2]], "electronic_permittivity_tensor": [[3.75, 0, 0.04], [0, 3.83, 0], [0.04, 0, 4.0]], "born_charges_e": [{"site": "Rb", "mean": 1.34, "tensor": [[1.41, 0, 0.07], [0, 1.23, 0], [0.04, 0, 1.37]]}, {"site": "La", "mean": 5.05, "tensor": [[5.52, 0, -0.12], [0, 5.25, 0], [0.17, 0, 4.39]]}, {"site": "W1", "mean": 5.33, "tensor": [[4.51, 0, 0.33], [0, 4.79, 0], [0.13, 0, 6.7]]}, {"site": "W2", "mean": 5.42, "tensor": [[4.78, 0, 0.14], [0, 5.68, 0], [-0.03, 0, 5.8]]}, {"site": "O1", "mean": -2.33, "tensor": [[-3.22, 0, -0.92], [0, -2.0, 0], [-1.34, 0, -1.78]]}, {"site": "O2", "mean": -2.17, "tensor": [[-1.37, 0, -0.38], [0, -2.11, 0], [-0.3, 0, -3.03]]}, {"site": "O3", "mean": -1.95, "tensor": [[-1.86, 0.97, 1.03], [1.11, -1.77, -0.86], [1.14, -0.9, -2.22]]}, {"site": "O4", "mean": -2.02, "tensor": [[-1.74, -1.35, 0.4], [-1.26, -2.88, 0.6], [0.69, 0.95, -1.42]]}, {"site": "O5", "mean": -2.35, "tensor": [[-2.21, 0.23, -0.99], [0.49, -1.77, -0.56], [-1.17, -0.58, -3.08]]}], "infrared_active_frequencies_cm-1": [83, 84, 104, 114, 116, 120, 141, 147, 155, 189, 204, 215, 233, 246, 282, 314, 322, 353, 359, 378, 385, 389, 393, 452, 481, 573, 636, 706, 707, 803, 819, 893, 896], "permittivity_that_each_adds": [0.14, 0.04, 0.18, 1.23, 1.19, 0.09, 2.09, 0.52, 0.21, 0.02, 0.05, 0.18, 0.07, 0.1, 0.23, 0.2, 0.41, 0.0, 0.1, 0.46, 0.47, 0.06, 0.14, 0.11, 0.0, 0.69, 0.01, 0.13, 0.01, 0.22, 0.14, 0.03, 0.07], "other_optical_frequencies_cm-1": [44, 62, 79, 81, 97, 105, 106, 114, 127, 139, 156, 167, 181, 188, 211, 235, 255, 276, 308, 328, 350, 368, 390, 393, 405, 427, 482, 530, 573, 620, 687, 737, 790, 805, 886, 920], "highest_polar_longitudinal_frequency_cm-1": 943}, "ground_state": {"method": "r²SCAN", "program": "dft", "energy_above_hull_meV_per_atom": 0, "magnetic_order": "none"}, "notes_on_the_results": {"notes": ["Of the 9.59 that the ions add to the mean permittivity, 2.09 comes from the vibration at 141 cm⁻¹ (kinetic energy 60% La, 22% W and 13% O), 1.23 from that at 114 cm⁻¹ (48% W, 36% La and 12% O) and 1.19 from that at 116 cm⁻¹ (33% Rb, 33% La and 25% W). The lowest vibration that adds 0.1 or more is at 83 cm⁻¹ (82% Rb and 11% W), and adds 0.14. The polar vibrations' mean frequency, weighted by what each adds and taken over inverse squares, is 155 cm⁻¹.", "The lowest optical vibration's kinetic energy is 54% Rb, 19% La and 18% O, and the highest one's 96% O.", "The structure's symmetry forbids piezoelectricity."]}, "run_times": {"this_property": ["r²SCAN DFPT Γ-point phonons, permittivity and Born charges with their ground state (24 atoms, 3×3×3 k-mesh, further k-points of its own for the field's response): 6 s on one H100 GPU."]}}